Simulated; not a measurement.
{"material": "amorphous SiO₂/largely crystalline HfO₂ with an oxide layer of 75% Sr and 25% Zr", "family": "dipole layers between amorphous silica and largely crystalline hafnia", "design": {"dopant": "Sr", "codopant": "Zr", "share": 25}, "added_cations_1e14_per_cm2": {"Sr": 5.44, "Zr": 1.81}, "method": "Learned potentials made this structure. NEP89 quenched the two films, and PET-MAD relaxed them, and then, with every mass set to 25 u, melted the middle of the stack at 5000 K, held it at 3200 K for 4.5 ps, cooled it to 1400 K in 9 ps and then to 100 K, and relaxed it. r²SCAN at 500 eV (PAW, Γ point, dipole correction) then relaxed it for up to 12 steps, towards 0.12 eV/Å. Atoms tagged 0 stayed where the potentials put them, and those tagged 2 moved as one body. The undoped stacks' and crystalline oxides' values were calculated beforehand in the DFT code, with the same PAW files. A threshold shift is the vacuum step of a blank, which is the same stack with a layer of HfO₂, less this stack's.", "check_against_measurements": "This method missed its check: for six elements, differences between mean shifts were 0.32 V off, where 0.25 was allowed and predicting no change gives 0.44. That supports a large change's direction, and not its size. The other quantities are unchecked. Measured with Sr alone, in other stacks: the most negative of five caps of unknown dose (Kirsch et al., Applied Physics Letters, 2008), whose shifts were 0.25 to 0.6 V in size (Sivasubramani et al., VLSI Symposium 2007). No measured shift was compared for Zr.", "limits": "There is no silicon channel, gate metal or fixed charge, and the layer was put at the interface by hand. The potentials have no explicit long-range electrostatics. PET-MAD's energies favour large dipoles more than r²SCAN's do, so it probably exaggerates differences between layers. The slab's free faces can set its gap. The melt's height is fixed by an assumed volume for each oxide, which the added thickness mostly repeats.", "note": "This is one small glass. Its step scatters from glass to glass by 0.6 to 1.2 V, depending on the layer, so only the mean of many is a prediction. A state's shares are as the DFT code divides it among the atoms, and another division would give other shares.", "zero_of_the_shifts": "The blank only adds HfO₂ to HfO₂, which should shift nothing, yet its vacuum step lies 0.26 ± 0.05 V from that of the stack with no layer, for an unknown cause. So the zero of these shifts is unsure by about that much, and those from the blank were mostly more negative than the measured ones.", "threshold_shift_of_all_cells_V": {"mean": -1.057, "standard_error": 0.075, "cells": 128, "mean_from_the_stack_with_no_layer": -0.793}, "r2SCAN": {"vacuum_step_hafnia_less_silica_eV": -0.661, "slab_gap_eV": 4.082, "highest_filled_state_shares": {"O": 0.94, "Si": 0.0, "Hf": 0.06, "Sr": 0.0, "Zr": 0.0}, "lowest_empty_state_shares": {"O": 0.39, "Si": 0.0, "Hf": 0.61, "Sr": 0.0, "Zr": 0.01}, "threshold_shift_V": -0.289, "largest_force_left_eV_per_angstrom": 0.083, "dopants": {"Sr": {"effective_coordination_number": 6.53, "oxygen_bond_angstrom": 2.592, "share_of_its_oxygens_on_Si": 0.63, "share_of_its_oxygens_on_Hf": 0.57}, "Zr": {"effective_coordination_number": 5.19, "oxygen_bond_angstrom": 2.066, "share_of_its_oxygens_on_Si": 0.82, "share_of_its_oxygens_on_Hf": 0.27}}, "Si_O_Si_bridges": 37, "oxygens_on_one_Si": 22, "O_O_bonds": 0}, "structure_from_the_learned_potentials": {"cell_angstrom": [10.5, 10.5, 29.0], "elements": "O O O O Si O O Si O O O Si O O Si O O Si O O O O O O O O O O Si O Si O Si O O Si O Si O O O O Si O Si O O Si O O Si Si Si O O Si O O O O O Si Si O Si Si O Si Si Si O O O O O O O O O O Hf Hf Hf Hf Hf O Hf O O Hf Hf O O O O O O O O Hf O O O Hf Hf O Hf O O Hf Hf O Hf O O Hf O O O O O O Hf O O Hf Hf Hf O O Hf Hf Hf O Hf O O O O O O O O O O Sr O Zr O O O Sr O Zr Sr O O Sr Sr Sr O O", "tags": "010000101011000010001100101101100111011101101010101010001111111000110110212121212221211122121222221122121221111222212111122112112111222211111221111111111111111111", "positions_angstrom": [[1.927, 1.31, 7.715], [7.177, 6.601, 15.685], [3.949, 4.829, 5.944], [0.362, 1.265, 5.594], [1.901, 1.433, 6.082], [4.692, 8.739, 5.46], [6.801, 7.335, 11.635], [2.369, 4.428, 6.074], [2.149, 0.03, 16.516], [0.579, 6.617, 7.518], [1.778, 8.854, 14.427], [8.223, 5.451, 15.18], [9.398, 4.539, 7.295], [5.057, 4.369, 8.145], [8.849, 8.543, 6.14], [2.846, 0.21, 5.568], [1.274, 9.281, 11.946], [0.757, 1.27, 8.832], [10.086, 7.746, 5.418], [2.122, 8.178, 5.939], [7.095, 2.309, 15.895], [8.933, 3.7, 11.178], [7.41, 8.107, 5.507], [7.438, 3.297, 8.52], [5.608, 2.569, 10.176], [5.612, 6.641, 6.754], [5.187, 7.788, 9.522], [1.917, 6.845, 12.594], [5.364, 5.053, 6.714], [0.782, 3.96, 12.068], [3.506, 2.176, 13.204], [6.166, 9.104, 7.578], [8.04, 3.655, 7.043], [1.884, 1.898, 13.311], [0.139, 5.026, 9.658], [8.565, 8.195, 9.272], [9.86, 1.13, 8.027], [0.079, 9.638, 10.879], [3.766, 3.782, 13.293], [0.646, 2.5, 9.866], [2.357, 2.89, 5.52], [7.629, 9.298, 9.954], [4.9, 8.035, 13.962], [6.804, 4.389, 6.233], [0.779, 3.102, 13.48], [1.598, 4.3, 7.53], [4.009, 1.447, 11.847], [5.981, 8.136, 6.27], [6.477, 0.632, 11.822], [1.528, 5.65, 5.319], [5.266, 1.117, 10.847], [9.491, 1.085, 6.44], [6.086, 3.845, 9.299], [8.904, 10.156, 5.988], [3.611, 9.394, 7.766], [0.962, 7.053, 6.0], [8.88, 4.7, 16.474], [9.925, 8.232, 10.253], [7.815, 6.746, 9.418], [0.877, 10.424, 9.717], [6.074, 5.168, 10.282], [7.014, 0.78, 16.389], [6.344, 6.793, 10.178], [8.875, 8.168, 7.714], [4.966, 9.235, 8.657], [0.256, 5.11, 8.033], [3.832, 8.672, 12.858], [10.426, 3.717, 10.649], [3.306, 9.262, 6.166], [2.222, 8.418, 12.951], [4.95, 10.495, 9.703], [8.444, 2.309, 6.22], [2.506, 6.651, 23.619], [9.306, 0.069, 20.024], [2.502, 1.402, 23.622], [7.932, 10.474, 15.276], [6.004, 9.091, 23.677], [2.164, 6.453, 15.506], [4.251, 1.441, 21.667], [3.518, 8.332, 17.826], [9.504, 5.28, 22.147], [4.254, 2.695, 23.251], [0.755, 7.943, 23.249], [0.722, 3.678, 19.355], [7.753, 7.944, 23.249], [1.291, 4.218, 14.552], [0.357, 7.225, 19.488], [9.101, 2.995, 19.189], [7.753, 1.444, 21.667], [0.754, 2.693, 23.25], [0.782, 0.164, 19.526], [2.504, 9.092, 23.681], [5.752, 8.062, 19.188], [0.755, 4.165, 21.861], [0.75, 1.443, 21.665], [2.504, 3.843, 23.679], [9.502, 6.648, 23.619], [7.751, 6.694, 21.664], [3.975, 2.914, 17.252], [1.624, 8.553, 16.52], [6.002, 6.65, 23.619], [9.504, 3.839, 23.672], [5.753, 5.267, 20.08], [2.506, 0.03, 22.152], [0.458, 5.466, 16.119], [6.004, 1.402, 23.622], [6.004, 5.28, 22.148], [2.667, 10.144, 20.083], [10.07, 5.35, 19.876], [7.541, 9.189, 19.063], [3.79, 8.393, 19.854], [7.753, 9.417, 21.861], [6.004, 0.03, 22.152], [9.504, 9.088, 23.673], [6.004, 3.842, 23.676], [7.56, 1.782, 19.604], [4.252, 6.692, 21.662], [8.845, 8.527, 13.315], [7.174, 8.601, 17.151], [2.61, 4.277, 19.771], [6.112, 2.928, 19.046], [4.254, 4.165, 21.862], [4.253, 7.942, 23.249], [0.756, 9.076, 18.429], [9.564, 6.268, 14.672], [7.754, 2.695, 23.25], [8.272, 8.438, 15.298], [4.529, 4.204, 18.954], [4.254, 9.415, 21.863], [0.624, 6.802, 17.54], [3.779, 1.135, 16.456], [5.316, 7.583, 17.168], [9.505, 0.03, 22.15], [0.758, 9.416, 21.863], [2.504, 5.28, 22.149], [7.753, 4.166, 21.86], [6.361, 0.072, 20.028], [5.512, 0.266, 16.739], [0.957, 1.802, 18.597], [10.107, 8.82, 15.931], [2.344, 7.172, 19.892], [9.504, 1.398, 23.622], [0.753, 6.691, 21.665], [9.971, 2.38, 14.043], [8.91, 7.811, 19.41], [7.828, 2.467, 12.916], [6.342, 8.727, 13.753], [2.819, 5.58, 13.797], [7.868, 0.636, 17.844], [4.175, 1.607, 14.565], [4.515, 8.327, 15.498], [0.021, 10.42, 13.989], [0.78, 4.06, 17.434], [7.472, 9.296, 12.028], [5.458, 4.058, 15.474], [9.44, 10.465, 11.684], [7.581, 4.592, 14.0], [9.584, 2.335, 16.76], [9.062, 6.176, 12.148], [7.827, 5.359, 18.931], [4.648, 6.39, 13.86], [5.07, 5.587, 17.471]]}, "structure_after_r2SCAN": {"cell_angstrom": [10.5, 10.5, 29.0], "elements": "O O O O Si O O Si O O O Si O O Si O O Si O O O O O O O O O O Si O Si O Si O O Si O Si O O O O Si O Si O O Si O O Si Si Si O O Si O O O O O Si Si O Si Si O Si Si Si O O O O O O O O O O Hf Hf Hf Hf Hf O Hf O O Hf Hf O O O O O O O O Hf O O O Hf Hf O Hf O O Hf Hf O Hf O O Hf O O O O O O Hf O O Hf Hf Hf O O Hf Hf Hf O Hf O O O O O O O O O O Sr O Zr O O O Sr O Zr Sr O O Sr Sr Sr O O", "tags": "010000101011000010001100101101100111011101101010101010001111111000110110212121212221211122121222221122121221111222212111122112112111222211111221111111111111111111", "positions_angstrom": [[1.927, 1.31, 7.715], [7.167, 6.552, 15.57], [3.949, 4.829, 5.944], [0.362, 1.265, 5.594], [1.901, 1.433, 6.082], [4.692, 8.739, 5.46], [6.749, 7.349, 11.597], [2.369, 4.428, 6.074], [2.178, -0.005, 16.33], [0.579, 6.617, 7.518], [1.85, 8.823, 14.276], [8.207, 5.4, 15.058], [9.398, 4.539, 7.295], [5.057, 4.369, 8.145], [8.849, 8.543, 6.14], [2.846, 0.21, 5.568], [1.29, 9.299, 11.858], [0.757, 1.27, 8.832], [10.086, 7.746, 5.418], [2.122, 8.178, 5.939], [7.119, 2.232, 15.593], [8.934, 3.633, 11.144], [7.41, 8.107, 5.507], [7.438, 3.297, 8.52], [5.616, 2.57, 10.165], [5.612, 6.641, 6.754], [5.144, 7.773, 9.489], [1.982, 6.853, 12.397], [5.364, 5.053, 6.714], [0.788, 3.974, 12.025], [3.498, 2.14, 13.085], [6.166, 9.104, 7.578], [8.04, 3.655, 7.043], [1.878, 1.861, 13.19], [0.116, 5.02, 9.648], [8.544, 8.187, 9.259], [9.86, 1.13, 8.027], [0.069, 9.627, 10.828], [3.778, 3.738, 13.14], [0.685, 2.5, 9.856], [2.357, 2.89, 5.52], [7.6, 9.292, 9.918], [4.908, 8.014, 13.807], [6.804, 4.389, 6.233], [0.804, 3.076, 13.408], [1.598, 4.3, 7.53], [3.974, 1.39, 11.739], [5.981, 8.136, 6.27], [6.472, 0.625, 11.792], [1.528, 5.65, 5.319], [5.279, 1.111, 10.81], [9.491, 1.085, 6.44], [6.088, 3.844, 9.297], [8.904, 10.156, 5.988], [3.611, 9.394, 7.766], [0.962, 7.053, 6.0], [8.876, 4.649, 16.337], [9.905, 8.224, 10.22], [7.778, 6.746, 9.391], [0.869, 10.399, 9.661], [6.072, 5.168, 10.274], [7.074, 0.717, 16.144], [6.304, 6.795, 10.151], [8.875, 8.168, 7.714], [4.966, 9.235, 8.657], [0.256, 5.11, 8.033], [3.883, 8.689, 12.686], [10.425, 3.7, 10.625], [3.306, 9.262, 6.166], [2.275, 8.413, 12.793], [4.972, 10.503, 9.663], [8.444, 2.309, 6.22], [2.526, 6.631, 23.386], [9.318, 0.028, 19.788], [2.522, 1.382, 23.388], [8.041, 10.412, 15.07], [6.023, 9.071, 23.444], [2.184, 6.416, 15.295], [4.271, 1.421, 21.434], [3.568, 8.292, 17.643], [9.524, 5.26, 21.914], [4.274, 2.674, 23.018], [0.775, 7.923, 23.016], [0.743, 3.629, 19.181], [7.772, 7.924, 23.016], [1.36, 4.167, 14.468], [0.392, 7.194, 19.281], [9.142, 2.952, 19.013], [7.773, 1.424, 21.433], [0.774, 2.673, 23.017], [0.807, 0.119, 19.296], [2.524, 9.072, 23.448], [5.802, 8.018, 18.976], [0.775, 4.145, 21.628], [0.77, 1.423, 21.432], [2.524, 3.823, 23.446], [9.522, 6.628, 23.386], [7.771, 6.674, 21.431], [4.003, 2.836, 17.108], [1.744, 8.484, 16.345], [6.022, 6.63, 23.386], [9.524, 3.819, 23.439], [5.76, 5.253, 19.857], [2.526, 0.01, 21.919], [0.482, 5.435, 15.952], [6.023, 1.381, 23.388], [6.024, 5.26, 21.915], [2.693, 10.114, 19.854], [10.098, 5.322, 19.661], [7.583, 9.161, 18.864], [3.84, 8.358, 19.664], [7.773, 9.397, 21.628], [6.024, 0.01, 21.918], [9.524, 9.068, 23.439], [6.024, 3.822, 23.443], [7.586, 1.756, 19.378], [4.272, 6.671, 21.429], [8.876, 8.453, 13.174], [7.223, 8.584, 16.955], [2.627, 4.265, 19.576], [6.192, 2.948, 18.798], [4.273, 4.145, 21.629], [4.273, 7.922, 23.016], [0.796, 9.034, 18.213], [9.539, 6.227, 14.539], [7.774, 2.674, 23.017], [8.357, 8.353, 15.164], [4.546, 4.177, 18.752], [4.274, 9.395, 21.629], [0.758, 6.742, 17.367], [3.827, 1.06, 16.318], [5.378, 7.535, 16.972], [9.525, 0.01, 21.916], [0.778, 9.396, 21.63], [2.524, 5.26, 21.916], [7.773, 4.146, 21.627], [6.38, 0.051, 19.796], [5.578, 0.192, 16.487], [0.989, 1.766, 18.387], [10.18, 8.715, 15.77], [2.38, 7.166, 19.7], [9.524, 1.378, 23.389], [0.773, 6.671, 21.432], [10.004, 2.362, 13.99], [8.952, 7.777, 19.171], [7.843, 2.376, 12.928], [6.353, 8.722, 13.681], [2.832, 5.553, 13.59], [7.901, 0.631, 17.611], [4.18, 1.584, 14.438], [4.478, 8.271, 15.338], [0.081, 10.384, 13.918], [0.776, 4.039, 17.268], [7.484, 9.296, 11.988], [5.432, 3.991, 15.3], [9.443, 10.468, 11.631], [7.555, 4.574, 13.861], [9.626, 2.3, 16.596], [8.932, 6.082, 12.037], [7.844, 5.307, 18.746], [4.653, 6.375, 13.662], [5.062, 5.543, 17.263]]}, "run_times": ["melt and quench of 2 cells with the learned potential PET-MAD, 64 runs (162 atoms): 3,407 to 6,170 s each on 4 vCPUs (AMD EPYC).", "r²SCAN relaxation, 128 runs (162 atoms): 111 to 1,262 s each on 16 vCPUs (AMD EPYC, Intel Xeon).", "HSE06 single point, 4 runs (162 atoms): 439 to 702 s each on 16 vCPUs (AMD EPYC)."]}